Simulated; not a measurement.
{"formula": "Ti2Mn2RhIrAl2", "space_group": "P-4m2", "property": "Bader charges", "method": {"name": "r²SCAN, with Bader's analysis of the density", "program": "our DFT code", "known_error": "In our tests on over 100 crystals, our DFT code's and VASP's mean charges of an element differed by 0.01 e in the median, and by about 0.3 e at most, in perchlorates, where our DFT code's match a calculation with all the electrons."}, "notes": ["Sites are numbered by element in the order of the structure's list, and are given only where an element's atoms differ by 0.05 e or more.", "A Bader charge is not an oxidation state: in a salt it's usually smaller, and in an alloy it also counts how the atoms share the space.", "Our own script averages the atoms' charges, and gives any maximum of the density on a bond between two like atoms of a non-metal or metalloid to those atoms.", "Electrons between the atoms, as in an electride, count as an atom's unless the density has a maximum there.", "The values leave out spin–orbit coupling.", "The remaining notes are on the crystal's structure and ground state.", "r²SCAN can give a metal moments that are too large, or that the real one lacks, and can choose the wrong order."], "structure": {"cell": {"a": 4.23, "c": 6.183}, "sites": [["Ti", "2g", 0, 0.5, 0.2652], ["Mn", "1a", 0, 0, 0], ["Mn", "1c", 0.5, 0.5, 0.5], ["Rh", "1b", 0.5, 0.5, 0], ["Ir", "1d", 0, 0, 0.5], ["Al", "2g", 0, 0.5, 0.7404]], "relaxed_in": "r²SCAN", "starting_structure": "a calculated one from the Open Quantum Materials Database"}, "values": {"mean_charges_e": {"Ti": 1.39, "Mn": -0.33, "Rh": -2.31, "Ir": -3.15, "Al": 1.66}, "charges_of_unlike_sites_e": {"Mn1": -0.08, "Mn2": -0.58}, "mean_basin_volumes_Å3": {"Ti": 9.3, "Mn": 14.3, "Rh": 23.8, "Ir": 26.0, "Al": 6.8}}, "ground_state": {"method": "r²SCAN", "program": "our DFT code", "energy_above_hull_meV_per_atom": 25, "magnetic_order": "antiferromagnetic"}, "run_times": {"this_property": ["Our DFT code, r²SCAN single point with Bader charges (16 atoms, 384 k-points, spin-polarised): 59 s on 16 vCPUs (AMD EPYC)."]}}